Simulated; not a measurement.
{"material": "amorphous Ni₄₄Au₃₁B₁₈P₇", "nominal_atomic_percent": {"Au": 31.0, "B": 18.0, "Ni": 44.0, "P": 7.0}, "how_its_cells_were_made": "The learned potential PET-MAD-S 1.6 cooled 6 melts of about 100 atoms (starting temperature 3500 to 3900 K) at 97 to 110 K/ps, with its pressure corrected to DFT's, to 45% of their starting temperature, and then to 300 K in a few ps. VASP, in r²SCAN at one k-point, without spin, then relaxed each glass's atoms and volume at 0 K. So fast a quench leaves more disorder than a real glass has, and the composition may really crystallise or unmix.", "cell": "Number 5 of 6. One cell's values scatter about the glass's.", "atoms_in_the_cell": {"Au": 31, "B": 18, "Ni": 44, "P": 7}, "structure": {"method": "A learned potential's quench, relaxed in r²SCAN by VASP.", "cubic_cell_side_angstrom": 10.801, "positions_angstrom": {"Au": [[5.44, 10.51, 5.79], [0.52, 5.49, 5.3], [6.94, 8.07, 6.83], [5.0, 7.44, 0.95], [5.4, 2.33, 4.68], [0.2, 7.97, 4.18], [5.15, 9.34, 3.21], [4.53, 4.78, 0.25], [2.25, 3.74, 6.35], [1.78, 1.67, 4.64], [2.14, 2.47, 1.34], [4.16, 10.04, 0.59], [1.16, 4.16, 10.12], [4.14, 5.48, 5.4], [5.61, 2.02, 7.41], [3.22, 7.29, 3.36], [9.42, 6.75, 7.13], [1.92, 8.64, 10.62], [3.72, 0.86, 2.86], [3.73, 4.38, 2.88], [2.24, 0.54, 9.89], [4.41, 2.07, 10.62], [1.93, 6.56, 7.34], [7.82, 10.56, 7.63], [10.62, 10.32, 9.04], [4.14, 8.03, 6.36], [10.43, 9.12, 6.57], [4.54, 9.48, 8.66], [6.52, 5.26, 7.03], [2.64, 9.73, 4.83], [8.48, 1.61, 1.7]], "B": [[7.83, 4.91, 1.0], [8.11, 3.68, 5.77], [7.59, 0.25, 0.23], [1.66, 4.56, 1.71], [5.92, 3.74, 2.95], [9.1, 1.61, 7.5], [7.19, 9.09, 4.02], [9.35, 6.67, 9.59], [9.17, 5.34, 10.77], [6.4, 2.09, 2.67], [10.09, 4.67, 3.41], [6.69, 9.35, 9.11], [7.49, 6.2, 3.65], [9.74, 8.07, 10.65], [1.71, 6.35, 9.61], [8.61, 8.38, 1.3], [1.69, 7.63, 1.83], [8.76, 4.78, 6.97]], "Ni": [[9.31, 10.09, 0.41], [8.6, 1.27, 9.52], [8.12, 4.0, 2.79], [6.06, 0.66, 1.41], [8.49, 7.68, 4.61], [6.0, 7.19, 4.54], [3.56, 7.1, 9.38], [10.64, 8.44, 1.64], [6.51, 4.69, 4.56], [3.22, 4.69, 8.68], [9.64, 4.81, 8.82], [10.34, 0.99, 6.08], [2.05, 9.54, 2.3], [10.4, 4.14, 1.52], [7.16, 7.85, 2.47], [0.22, 7.67, 8.97], [7.87, 6.86, 0.24], [0.16, 10.47, 3.9], [1.16, 3.83, 3.49], [6.93, 9.23, 0.31], [6.97, 4.86, 9.78], [3.37, 0.66, 7.25], [1.24, 1.89, 7.91], [8.38, 10.0, 5.26], [7.89, 3.19, 7.9], [8.8, 9.67, 2.84], [10.75, 1.51, 0.16], [6.3, 5.54, 2.16], [6.2, 0.43, 9.68], [2.46, 6.13, 0.75], [8.78, 3.4, 10.67], [9.08, 6.23, 2.36], [7.05, 0.46, 3.69], [10.11, 3.29, 6.91], [0.78, 6.06, 2.58], [9.67, 3.03, 4.54], [8.82, 5.29, 4.88], [10.78, 1.8, 2.71], [2.06, 9.18, 7.87], [0.1, 6.4, 0.21], [8.53, 8.51, 9.12], [6.5, 3.28, 1.03], [6.21, 7.46, 9.38], [7.9, 1.73, 5.85]], "P": [[1.4, 0.03, 6.66], [3.35, 2.58, 8.3], [9.19, 0.92, 4.15], [5.12, 5.69, 8.85], [6.8, 2.61, 9.71], [0.28, 10.66, 1.69], [10.27, 2.64, 9.05]]}}, "density": {"method": "The volume that VASP's r²SCAN gave after the learned potential's quench.", "known_error": "Against 31 measured amorphous metals it was 3% high on average, and its root-mean-square error in a change was 9%.", "g_per_cm3": 12.0}, "resistivity": {"method": "Calculated by the Kubo–Greenwood formula, in r²SCAN without spin, by our plane-wave PAW DFT code, at 500 eV on a shifted 3×3×3 mesh. The formula's delta function is broadened to a half-width of 0.1 eV at 1/e of its height. The conductivity is averaged over the axes. The structure is VASP's relaxed one, with no thermal motion, so the temperature enters only by the Fermi function. Spin–orbit coupling, localisation beyond the cell, and a real sample's impurities, voids and surfaces are left out.", "known_error": "It narrowly missed our bar on 93 measured amorphous metals with under 40% of Mn, Fe and Co. It was about 10% low on average, and the root-mean-square error of the logarithm was 26% (32% among films), against 53% for one constant. By a split made afterwards, the 71 that are based on transition metals give 21% against 28%, with 83% of clearly different pairs in the right order, where our bar is 85%. All ten that measure over 300 µΩ cm came out at 0.4 to 0.7 of that. Only one of the 93 held nitrogen, and none was a boride or phosphide of an early transition metal.", "at_300_k_microohm_cm": 143.0, "at_other_broadenings_microohm_cm": {"0.05 eV": 145.0, "0.2 eV": 146.0, "0.4 eV": 147.0}, "notes_on_the_results": {"cautions": ["Among the checked alloys that were calculated at 100 to 200 µΩ cm, one constant did as well as this method (22%), so a small difference from another such alloy may not be real."]}}, "density_of_states": {"method": "Our sums over the same levels, in r²SCAN without spin, by our plane-wave PAW DFT code, each broadened by exp(−x²/s²) with s = 0.15 eV, and counting both spins.", "known_error": "It wasn't checked against measurements. A measured Sommerfeld coefficient is larger than the bare one, by the electrons' coupling to vibrations and spins.", "at_the_fermi_level_per_ev_and_atom": 0.41}, "run_times": ["r²SCAN ground state and Kubo–Greenwood sums in our DFT code (100 atoms): 248 s on 16 vCPUs (AMD EPYC)."]}